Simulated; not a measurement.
{"material": "amorphous SiO₂/largely crystalline HfO₂ with an oxide layer of Sr, at 10.9×10¹⁴ cations/cm²", "family": "thinner and thicker dipole layers between amorphous silica and largely crystalline hafnia", "design": {"dopant": "Sr", "codopant": null, "share": 50, "cations": 12}, "added_cations_1e14_per_cm2": {"Sr": 10.88}, "method": "Learned potentials made this structure. NEP89 quenched the two films, and PET-MAD relaxed them, and then, with every mass set to 25 u, melted the middle of the stack at 5000 K, held it at 3200 K for 4.5 ps, cooled it to 1400 K in 9 ps and then to 100 K, and relaxed it. r²SCAN at 500 eV (PAW, Γ point, dipole correction) then relaxed it for up to 12 steps, towards 0.12 eV/Å. Atoms tagged 0 stayed where the potentials put them, and those tagged 2 moved as one body. The undoped stacks' and crystalline oxides' values were calculated beforehand in the DFT code, with the same PAW files. A threshold shift is the vacuum step of a blank, which is the same stack with a layer of HfO₂, less this stack's. The blank's layer has as many cations as this one. What HSE06 adds to the blank is taken from a blank with eight. No cell was tested for whether bonds still join the silica to the hafnia.", "check_against_measurements": "At this dose the method failed its check. With La, Al and Y, mean shifts from the blank were 0.37 V off, where predicting no shift gives 0.29, though the three came out in the measured order. From the stack with no layer, which wasn't the check's zero, they were 0.20 V off. The measured values were interpolated or scaled from other doses, and the other elements and quantities are unchecked at this one. Measured with Sr alone, in other stacks: the most negative of five caps of unknown dose (Kirsch et al., Applied Physics Letters, 2008), whose shifts were 0.25 to 0.6 V in size (Sivasubramani et al., VLSI Symposium 2007).", "limits": "There is no silicon channel, gate metal or fixed charge, and the layer was put at the interface by hand. The potentials have no explicit long-range electrostatics. PET-MAD's energies favour large dipoles more than r²SCAN's do, so it probably exaggerates differences between layers. The slab's free faces can set its gap. The melt's height is fixed by an assumed volume for each oxide, which the added thickness mostly repeats.", "note": "This is one small glass. Its step scatters from glass to glass by 0.6 to 1.2 V, depending on the layer, so only the mean of many is a prediction. A state's shares are as the DFT code divides it among the atoms, and another division would give other shares.", "zero_of_the_shifts": "The blank only adds HfO₂ to HfO₂, which should shift nothing, yet its vacuum step lies 0.41 ± 0.05 V from that of the stack with no layer, for an unknown cause. So the zero of these shifts is unsure by about that much, and those from the blank were mostly more negative than the measured ones.", "threshold_shift_of_all_cells_V": {"mean": -1.608, "standard_error": 0.092, "cells": 128, "mean_from_the_stack_with_no_layer": -1.198}, "r2SCAN": {"vacuum_step_hafnia_less_silica_eV": -0.775, "slab_gap_eV": 4.236, "highest_filled_state_shares": {"O": 0.94, "Si": 0.04, "Hf": 0.0, "Sr": 0.01}, "lowest_empty_state_shares": {"O": 0.59, "Si": 0.04, "Hf": 0.17, "Sr": 0.21}, "threshold_shift_V": -0.322, "largest_force_left_eV_per_angstrom": 0.077, "dopants": {"Sr": {"effective_coordination_number": 5.09, "oxygen_bond_angstrom": 2.507, "share_of_its_oxygens_on_Si": 0.55, "share_of_its_oxygens_on_Hf": 0.6}}, "Si_O_Si_bridges": 38, "oxygens_on_one_Si": 20, "O_O_bonds": 0}, "structure_from_the_learned_potentials": {"cell_angstrom": [10.5, 10.5, 31.0], "elements": "O O Si O Si Si Si O O O O Si O O O O O O O Si O Si O Si O Si Si O O Si O Si O O O O O Si O O Si O Si Si O O Si O O O O Si Si O O O Si O Si O O O O O O O O Si O Si Si O O O O O Hf O O Hf Hf Hf O O Hf O O O O O Hf O O Hf Hf Hf Hf O O O O O Hf O Hf O O O Hf O O O O O O O Hf Hf Hf Hf Hf O Hf Hf O O O O O O Hf O O Hf O O O Hf O O Hf O O O O O Sr Sr Sr O Sr O O Sr Sr Sr O O Sr Sr O O Sr O Sr Sr O O", "tags": "101011100100100101101010100100100100001110111010000001001110011101100010112121111111211222211212121111211221211222221111112121111111211112211111111111111111111111111111", "positions_angstrom": [[3.415, 1.375, 10.148], [4.858, 1.587, 7.729], [5.119, 7.022, 9.578], [4.294, 5.002, 6.807], [10.043, 1.181, 10.854], [2.512, 0.912, 11.463], [3.496, 8.865, 13.113], [9.667, 4.363, 6.212], [8.791, 8.791, 8.355], [1.001, 0.487, 10.939], [9.619, 6.216, 7.875], [8.195, 3.984, 6.833], [4.381, 5.989, 10.626], [8.882, 0.385, 5.26], [7.023, 5.058, 6.476], [9.284, 1.342, 12.275], [2.601, 3.229, 5.996], [2.294, 1.984, 12.623], [6.95, 2.49, 13.403], [2.325, 1.642, 6.097], [0.498, 3.87, 16.173], [7.65, 1.052, 6.106], [3.3, 10.158, 12.148], [9.894, 7.629, 8.611], [6.469, 7.254, 15.645], [5.708, 5.776, 7.064], [1.197, 8.036, 6.336], [1.977, 5.955, 15.462], [0.794, 8.129, 7.933], [0.125, 5.529, 6.781], [5.058, 8.602, 13.527], [8.999, 10.402, 8.361], [2.305, 1.253, 7.7], [3.37, 5.041, 12.716], [0.942, 1.291, 5.354], [7.701, 0.554, 7.658], [5.988, 5.991, 8.652], [3.509, 1.893, 8.606], [8.088, 7.852, 13.845], [10.475, 6.227, 12.635], [3.077, 6.126, 11.57], [0.524, 9.231, 5.483], [7.609, 6.521, 14.658], [9.506, 0.19, 15.492], [10.1, 2.586, 10.09], [8.339, 3.732, 8.429], [1.991, 4.445, 16.033], [3.242, 3.494, 8.616], [4.696, 9.592, 7.172], [5.389, 7.23, 6.403], [7.774, 2.646, 6.053], [4.857, 0.524, 6.471], [4.173, 8.086, 7.08], [9.688, 5.025, 10.396], [3.883, 7.493, 8.574], [3.593, 0.827, 5.488], [8.858, 3.697, 9.962], [2.192, 10.045, 19.19], [0.104, 6.157, 11.058], [1.544, 5.079, 7.441], [6.196, 0.616, 5.573], [7.633, 3.391, 10.869], [1.69, 5.82, 10.752], [10.061, 7.51, 10.242], [0.556, 6.672, 5.715], [9.09, 0.176, 9.963], [6.004, 8.079, 10.324], [10.387, 0.167, 5.84], [2.803, 8.039, 6.219], [2.924, 4.26, 7.211], [8.03, 1.344, 13.341], [10.269, 0.291, 7.451], [4.983, 2.794, 22.484], [8.442, 0.964, 22.944], [6.056, 4.539, 23.916], [8.234, 9.856, 16.213], [1.781, 6.286, 24.893], [4.983, 6.317, 22.441], [1.908, 2.664, 19.398], [1.366, 6.275, 21.213], [6.525, 0.394, 17.665], [6.556, 9.11, 14.775], [7.371, 10.369, 13.334], [8.469, 8.017, 22.945], [9.466, 1.037, 24.67], [4.546, 3.114, 18.807], [0.406, 0.863, 21.653], [6.054, 1.039, 23.923], [8.252, 2.787, 25.017], [3.11, 8.037, 24.854], [6.944, 6.292, 23.298], [3.036, 1.049, 21.182], [4.691, 6.466, 18.88], [1.781, 9.783, 24.896], [3.964, 8.028, 23.026], [6.944, 2.788, 23.298], [1.331, 2.656, 21.3], [8.25, 6.281, 25.013], [7.593, 2.695, 21.317], [9.898, 2.66, 20.356], [0.468, 8.061, 21.657], [7.45, 6.452, 21.214], [9.468, 4.537, 24.658], [3.072, 8.111, 21.109], [3.39, 1.205, 19.1], [3.106, 1.035, 24.844], [0.029, 2.779, 23.954], [7.585, 9.702, 21.273], [6.944, 9.789, 23.301], [8.428, 4.587, 22.903], [2.501, 6.321, 23.035], [8.249, 9.783, 25.023], [0.028, 6.285, 23.957], [0.028, 9.783, 23.966], [6.053, 8.039, 23.925], [0.741, 4.532, 25.73], [4.059, 4.545, 23.024], [4.05, 1.038, 23.012], [8.839, 0.968, 20.916], [8.91, 4.433, 20.791], [4.447, 3.063, 16.775], [5.589, 9.715, 16.372], [9.466, 8.037, 24.666], [8.94, 7.944, 20.928], [3.108, 4.539, 24.842], [9.909, 6.269, 20.279], [8.269, 0.699, 18.769], [2.536, 9.787, 23.039], [5.18, 0.118, 19.075], [3.072, 4.634, 21.169], [3.555, 4.909, 19.262], [5.017, 9.759, 22.392], [0.741, 1.037, 25.74], [9.509, 9.443, 18.103], [8.159, 8.123, 18.84], [6.22, 2.021, 16.687], [8.574, 4.463, 18.784], [1.78, 2.784, 24.891], [0.74, 8.031, 25.738], [10.035, 9.681, 20.017], [1.58, 9.718, 21.112], [0.449, 4.489, 21.623], [6.812, 5.439, 13.767], [2.518, 2.796, 23.039], [3.306, 1.329, 17.084], [0.31, 8.206, 17.3], [6.851, 6.047, 17.883], [2.702, 8.098, 17.904], [2.112, 0.778, 14.972], [8.704, 5.907, 15.686], [10.262, 2.54, 18.054], [5.551, 4.628, 16.301], [10.426, 9.991, 14.424], [0.369, 7.652, 14.568], [5.571, 8.412, 20.264], [4.428, 6.097, 14.7], [2.972, 3.433, 15.174], [2.954, 7.594, 12.241], [7.615, 3.633, 15.409], [5.803, 4.05, 11.977], [1.89, 6.157, 19.259], [8.85, 1.544, 14.818], [1.258, 4.019, 13.134], [10.389, 0.53, 16.816], [7.884, 8.702, 11.455], [10.272, 5.936, 17.79], [2.661, 8.946, 14.485], [2.844, 4.456, 17.415]]}, "structure_after_r2SCAN": {"cell_angstrom": [10.5, 10.5, 31.0], "elements": "O O Si O Si Si Si O O O O Si O O O O O O O Si O Si O Si O Si Si O O Si O Si O O O O O Si O O Si O Si Si O O Si O O O O Si Si O O O Si O Si O O O O O O O O Si O Si Si O O O O O Hf O O Hf Hf Hf O O Hf O O O O O Hf O O Hf Hf Hf Hf O O O O O Hf O Hf O O O Hf O O O O O O O Hf Hf Hf Hf Hf O Hf Hf O O O O O O Hf O O Hf O O O Hf O O Hf O O O O O Sr Sr Sr O Sr O O Sr Sr Sr O O Sr Sr O O Sr O Sr Sr O O", "tags": "101011100100100101101010100100100100001110111010000001001110011101100010112121111111211222211212121111211221211222221111112121111111211112211111111111111111111111111111", "positions_angstrom": [[3.379, 1.389, 10.145], [4.858, 1.587, 7.729], [5.058, 6.945, 9.6], [4.294, 5.002, 6.807], [9.927, 1.219, 10.895], [2.436, 0.909, 11.426], [3.283, 8.803, 12.996], [9.667, 4.363, 6.212], [8.791, 8.791, 8.355], [0.902, 0.561, 10.924], [9.619, 6.216, 7.875], [8.195, 3.984, 6.833], [4.236, 5.86, 10.53], [8.882, 0.385, 5.26], [7.023, 5.058, 6.476], [9.154, 1.297, 12.322], [2.601, 3.229, 5.996], [2.281, 1.945, 12.625], [6.757, 2.414, 13.347], [2.325, 1.642, 6.097], [-0.021, 3.986, 16.385], [7.65, 1.052, 6.106], [3.144, 10.077, 12.007], [9.894, 7.629, 8.611], [6.078, 7.232, 15.636], [5.708, 5.776, 7.064], [1.197, 8.036, 6.336], [1.584, 5.916, 15.419], [0.794, 8.129, 7.933], [0.125, 5.529, 6.781], [4.822, 8.61, 13.493], [8.999, 10.402, 8.361], [2.305, 1.253, 7.7], [3.198, 4.968, 12.664], [0.942, 1.291, 5.354], [7.701, 0.554, 7.658], [5.988, 5.991, 8.652], [3.509, 1.893, 8.606], [7.814, 7.737, 13.896], [10.356, 6.231, 12.633], [2.939, 6.027, 11.487], [0.524, 9.231, 5.483], [7.214, 6.443, 14.695], [9.2, 0.139, 15.559], [9.994, 2.681, 10.239], [8.339, 3.732, 8.429], [1.479, 4.45, 16.089], [3.242, 3.494, 8.616], [4.696, 9.592, 7.172], [5.389, 7.23, 6.403], [7.774, 2.646, 6.053], [4.857, 0.524, 6.471], [4.173, 8.086, 7.08], [9.428, 5.11, 10.435], [3.883, 7.493, 8.574], [3.593, 0.827, 5.488], [8.708, 3.725, 10.0], [1.643, 9.945, 19.21], [-0.025, 6.147, 11.06], [1.544, 5.079, 7.441], [6.196, 0.616, 5.573], [7.444, 3.36, 10.824], [1.526, 5.699, 10.714], [10.045, 7.53, 10.239], [0.556, 6.672, 5.715], [9.031, 0.227, 9.95], [5.91, 7.961, 10.432], [10.387, 0.167, 5.84], [2.803, 8.039, 6.219], [2.924, 4.26, 7.211], [7.858, 1.287, 13.353], [10.269, 0.291, 7.451], [4.374, 2.69, 22.512], [7.819, 0.855, 22.972], [5.432, 4.436, 23.947], [7.901, 9.781, 16.172], [1.157, 6.182, 24.923], [4.362, 6.208, 22.475], [1.323, 2.559, 19.386], [0.754, 6.165, 21.27], [5.97, 0.382, 17.714], [6.294, 9.082, 14.782], [7.214, 10.304, 13.337], [7.85, 7.922, 22.976], [8.842, 0.933, 24.701], [3.988, 3.067, 18.855], [-0.18, 0.772, 21.704], [5.43, 0.935, 23.954], [7.628, 2.683, 25.048], [2.487, 7.934, 24.885], [6.32, 6.188, 23.328], [2.454, 0.962, 21.192], [4.125, 6.394, 18.937], [1.157, 9.679, 24.927], [3.348, 7.921, 23.064], [6.321, 2.684, 23.329], [0.754, 2.563, 21.307], [7.626, 6.178, 25.044], [7.003, 2.588, 21.353], [9.313, 2.556, 20.377], [-0.129, 7.97, 21.704], [6.828, 6.384, 21.242], [8.844, 4.434, 24.688], [2.467, 8.005, 21.13], [2.807, 1.109, 19.11], [2.483, 0.932, 24.874], [-0.594, 2.676, 23.985], [6.987, 9.603, 21.29], [6.321, 9.686, 23.332], [7.799, 4.494, 22.932], [1.888, 6.216, 23.072], [7.626, 9.68, 25.054], [-0.595, 6.181, 23.988], [-0.596, 9.679, 23.996], [5.43, 7.935, 23.955], [0.117, 4.429, 25.761], [3.442, 4.436, 23.069], [3.431, 0.939, 23.05], [8.267, 0.869, 20.96], [8.31, 4.312, 20.842], [3.923, 3.044, 16.831], [5.234, 9.724, 16.303], [8.842, 7.934, 24.697], [8.348, 7.85, 20.966], [2.485, 4.435, 24.873], [9.312, 6.159, 20.365], [7.722, 0.596, 18.782], [1.925, 9.689, 23.068], [4.616, 0.044, 19.092], [2.455, 4.503, 21.214], [2.994, 4.836, 19.33], [4.404, 9.654, 22.418], [0.117, 0.934, 25.77], [8.999, 9.36, 18.133], [7.661, 8.004, 18.836], [5.719, 2.03, 16.759], [7.954, 4.375, 18.848], [1.156, 2.681, 24.921], [0.116, 7.928, 25.768], [9.481, 9.591, 20.06], [0.991, 9.622, 21.141], [-0.155, 4.37, 21.676], [6.421, 5.382, 13.778], [1.909, 2.679, 23.075], [2.88, 1.253, 17.086], [-0.197, 8.123, 17.328], [6.284, 5.962, 17.91], [2.146, 7.939, 18.006], [1.841, 0.665, 14.924], [8.228, 5.783, 15.763], [9.664, 2.492, 18.074], [5.028, 4.581, 16.254], [10.167, 9.971, 14.507], [-0.018, 7.599, 14.619], [4.974, 8.347, 20.301], [4.027, 6.141, 14.675], [2.356, 3.342, 15.228], [2.856, 7.516, 12.092], [7.132, 3.549, 15.42], [5.565, 3.939, 11.946], [1.294, 6.031, 19.315], [8.585, 1.511, 14.87], [1.103, 3.941, 13.067], [9.987, 0.457, 16.938], [7.781, 8.64, 11.527], [9.642, 5.894, 17.882], [2.348, 8.848, 14.3], [2.402, 4.485, 17.427]]}, "run_times": ["melt and quench of 2 cells with the learned potential PET-MAD, 64 runs (168 atoms): 3,206 to 5,577 s each on 4 vCPUs (AMD EPYC, Intel Xeon).", "r²SCAN relaxation, 128 runs (168 atoms): 98 to 1,326 s each on 16 vCPUs (AMD EPYC, Intel Xeon).", "HSE06 single point, 4 runs (168 atoms): 426 to 1,154 s each on 16 vCPUs (AMD EPYC, Intel Xeon)."]}